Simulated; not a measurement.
{"formula": "AgPN2", "space_group": "I-42d", "property": "lattice thermal conductivity", "of": {"temperature_K": 300}, "method": {"name": "the phonons' Boltzmann equation with three-phonon, four-phonon and isotope scattering, and wave-like tunnelling between branches, on forces from r²SCAN", "program": "The DFT code, phono3py 4.13 and FourPhonon 1.3, with our own scripts for the force constants", "known_error": "In our test of r²SCAN near 300 K on 44 crystals that are bonded in three dimensions, it lay typically 13% above single crystals' measured values and 50% above polycrystals', and one in ten was off by a factor of 2."}, "notes": ["The conductivity is a mean over directions, for the perfect lattice as it is at 0 K, whether or not that survives to this temperature.", "The force constants were fitted to the forces in 140 randomly displaced supercells, with Born charges found by perturbation theory with r²SCAN.", "The strongest bonds set the cubic forces' share, which says little of a loosely held atom.", "The carriers' medians are weighted by the heat that each mode carries, and that of the free path needn't be the product of the other two. These medians follow whichever modes still carry the heat, so more scattering can raise them.", "Branches are counted from the lowest at each wavevector.", "The phonons' mesh has 1,134 wavevectors, and a listed mode's share of the heat is that of all its equivalent wavevectors together. The modes nearest Γ also stand for the longer waves that the mesh misses, so their shares, and those of the lowest frequencies, depend on the mesh. The four-phonon rates are sampled at random, so the lifetime and share of a mode that is scattered mostly that way can be far off.", "Tunnelling between branches is in the conductivity, and is left out of the shares of the heat and of the medians.", "The crystal is taken as perfectly ordered, and any mixing of its elements on one kind of site, as in a solid solution, would usually lower the conductivity, and greatly if their masses differ widely.", "Wavevectors q are in the reciprocal axes of the conventional cell.", "The remaining notes are on the crystal's structure and ground state.", "The gap in r²SCAN is typically 20 to 30% too narrow, by our tests."], "values": {"conductivity_W_per_m_K": 16, "conductivity_by_axis_W_per_m_K": {"a": 16, "b": 16, "c": 15}, "isotopically_pure_conductivity_W_per_m_K": 16, "conductivity_in_100_nm_grains_W_per_m_K": 8.0, "conductivity_by_axis_within_one_100_nm_grain_W_per_m_K": {"a": 8.1, "b": 8.1, "c": 7.7}, "frequency_below_which_heat_is_carried_in_100_nm_grains_cm-1": {"50%": 229, "90%": 448}, "percent_of_heat_by_the_lowest_three_branches_in_100_nm_grains": 39, "lattice_thermal_diffusivity_mm2_per_s": 6.2, "isochoric_heat_capacity_MJ_per_m3_K": 2.49, "heat_carriers": {"median_free_path_nm": 140, "median_speed_km_per_s": 3.3, "median_lifetime_ps": 46, "percent_of_heat_capacity_that_carries_half_the_heat": 0.66}, "frequency_below_which_heat_is_carried_cm-1": {"50%": 58, "90%": 385}, "percent_of_heat_by_frequency_cm-1": {"0 to 50": 35, "50 to 100": 33, "100 to 150": 0, "150 to 200": 1, "200 to 250": 8, "250 to 300": 5, "300 to 350": 5, "350 to 400": 5, "400 to 450": 3, "450 to 500": 2, "over 500": 3}, "percent_of_heat_by_branch": {"1": 25, "2": 24, "3": 19, "4": 0, "5": 0, "6": 0, "7 to 24": 32}, "modes_that_carry_the_most_heat": [{"branch": 3, "at": "q = (1/9, 0, 0)", "equivalent_wavevectors": 4, "frequency_cm-1": 52, "speed_km_per_s": 6.2, "lifetime_ps": 82, "percent_of_heat": 6.8}, {"branch": 3, "at": "q = (0, 0, 1/7)", "equivalent_wavevectors": 2, "frequency_cm-1": 41, "speed_km_per_s": 5.8, "lifetime_ps": 190, "percent_of_heat": 5.1}, {"branch": 2, "at": "q = (1/9, 0, 0)", "equivalent_wavevectors": 4, "frequency_cm-1": 32, "speed_km_per_s": 3.8, "lifetime_ps": 150, "percent_of_heat": 4.6}, {"branch": 1, "at": "q = (1/9, 0, 1/7)", "equivalent_wavevectors": 8, "frequency_cm-1": 31, "speed_km_per_s": 2.9, "lifetime_ps": 120, "percent_of_heat": 3.5}, {"branch": 3, "at": "q = (1/9, 0, 1/7)", "equivalent_wavevectors": 8, "frequency_cm-1": 65, "speed_km_per_s": 5.1, "lifetime_ps": 38, "percent_of_heat": 3.4}, {"branch": 1, "at": "q = (1/9, 1/9, 1/7)", "equivalent_wavevectors": 8, "frequency_cm-1": 39, "speed_km_per_s": 3.1, "lifetime_ps": 110, "percent_of_heat": 3.3}, {"branch": 2, "at": "q = (1/9, 1/9, 1/7)", "equivalent_wavevectors": 8, "frequency_cm-1": 47, "speed_km_per_s": 3.2, "lifetime_ps": 96, "percent_of_heat": 3.1}, {"branch": 2, "at": "q = (1/9, 0, 1/7)", "equivalent_wavevectors": 8, "frequency_cm-1": 36, "speed_km_per_s": 3.3, "lifetime_ps": 74, "percent_of_heat": 2.8}], "heat_capacity_weighted_anharmonic_linewidth_percent_of_frequency": 1.5, "cubic_forces_at_classical_thermal_displacements_percent_of_harmonic": 13, "four_phonon_percent_of_heat_carrying_phonons_scattering": 20, "tunnelling_percent_of_conductivity": 2}, "structure": {"cell": {"a": 4.868, "c": 7.447}, "sites": [["Ag", "4a", 0, 0, 0], ["P", "4b", 0, 0, 0.5], ["N", "8d", 0.3785, 0.25, 0.125]], "relaxed_in": "r²SCAN", "starting_structure": "a calculated one from the Alexandria database"}, "ground_state": {"method": "r²SCAN", "program": "dft", "energy_above_hull_meV_per_atom": 114, "magnetic_order": "none"}, "notes_on_the_results": {"notes": ["The conductivity would be 32% higher without four-phonon scattering, and unchanged in the relaxation-time approximation.", "Our own correction for the longest sound waves, which phono3py's mesh samples poorly, gives 15% of the conductivity.", "The grains' walls are taken to scatter every phonon. The conductivity in grains includes 0.35 W/(m K) of tunnelling, which was calculated again with the walls' scattering added to the modes' widths. The values by axis within one grain include tunnelling.", "By the fitted force constants, the lowest optical mode at Γ is 97 cm⁻¹, moving the atoms mostly along c, with 100% of its kinetic energy on Ag; and the lowest mode of the waves that double the cell, at q = (1/2, 0, 1/2), is 78 cm⁻¹, with 86% of its kinetic energy on Ag. A mode can be low because its atoms are heavy, so these shares needn't show which atom is held most loosely.", "A separate calculation of its harmonic spectrum, by frozen waves, found no imaginary mode at its own wavevectors."]}, "run_times": {"this_property": ["Drawing of randomly displaced supercells: 1 s on 4 vCPUs (AMD EPYC).", "r²SCAN single point, 144 runs: from 8 s (24 atoms, 12 k-points) to 38 s (40 atoms, 12 k-points) on 4 vCPUs, summing to 38 min.", "r²SCAN DFPT permittivity and Born charges with their ground state (8 atoms, 5×5×5 k-mesh, further k-points of its own for the field's response): 13 s on 4 vCPUs (AMD EPYC).", "phono3py and FourPhonon, phonon Boltzmann transport with three-phonon scattering and randomly sampled four-phonon processes, after a fit of force constants to given forces (8 atoms, 1,134 three-phonon q-points): 2.4 min on 16 vCPUs (AMD EPYC).", "Together these used 3.1 vCPU-hours."]}}